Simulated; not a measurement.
{"step": "B2* → 2 B*", "face": "NiSi₂(111)", "about": "Part of a survey of atoms and small clusters of C, B, Si and P, some with N or O, which a precursor or co-reactant might leave in the thermal atomic layer deposition of NiSi2 on itself. The slab was cut from the crystal at rev-vdW-DF2's lattice (a = 5.437 Å), and is 10.9 Å thick, with its lowest 50% of atoms held and Si outermost. In rev-vdW-DF2 it had the lowest surface energy of 18 endings of 9 low-index faces that aren't polar, each in its smallest cell, at chemical potentials midway between those of the film's equilibria with its two neighbouring solids. In rev-vdW-DF2's tests of this slab with Cl, CO and an adatom, a finer k-mesh than the energies' moved an energy of adsorption by up to 0.02 eV (2.5%), a wider cell (where the site was the same) by 0.009 eV (1.1%), and more held layers by 0.01 eV (1.2%), where the percentages are of those energies' mean size.", "method": "Plane-wave PAW DFT in our DFT code. rev-vdW-DF2 made the structures and vibrations, from starts that learned potentials proposed, and r²SCAN+rVV10, optB88-vdW and RPBE are single points on those structures. optB88-vdW is close kin to rev-vdW-DF2, so their agreement shows little, and RPBE has no dispersion, so it binds large fragments too weakly. A star marks what is adsorbed. Each fragment is alone in its cell on a clean face, where a film that grows is crowded and rough. Energies are electronic, with no zero-point energy unless they say so. The slab is Ni36Si72, with its lowest 54 atoms held, in a cell of 1.15 nm² by 25 Å, with a dipole correction. Its k-mesh is 2×2 shifted for structures and 3×3 shifted for energies, which are extrapolated from a Gaussian smearing of 0.2 eV. Each energy had a search for lower electronic states. rev-vdW-DF2's also tested for a magnet, and the other methods have spin only where it found one. Wavenumbers are with the slab held still, so by the reduced mass the stretch of a bond to one of its atoms is too low, by up to about half where that atom is much the lighter. Reactants and products are each at their lowest found, and apart, from runs that aren't among those timed here. Atoms count as bonded within 1.22 times the sum of their covalent radii plus 0.1 Å, and hollows of different stacking aren't told apart.", "search": "The learned potential PET-MAD began 18 scans and 40 guesses with the bonds half made, and refined the lowest, which it also tried at 24 other places. Another learned potential climbed from 32 copies of the lowest tops. DFT tried 2 of the lowest paths, and a lower one may exist. Moves between sites and conformers are taken to be faster than the step. One calculator jumped between all these structures, which is the likely cause of any warning on its trajectory's energy.", "known_errors": ["Against 15 barriers of small molecules on Ru, Rh, Ir and NiAl, derived from measurements (three are those of functionals that match molecular beams, one of them RPBE), the mean absolute error was 0.41 eV (46% of the mean size) in rev-vdW-DF2, 0.50 (55%) in r²SCAN+rVV10, 0.35 (39%) in optB88-vdW and 0.16 (18%) in RPBE. On average rev-vdW-DF2 put the 7 from the gas 0.56 eV (77%) too low, the 5 splittings on the surface 0.29 eV (31%) too low and the 3 recombinations 0.28 eV (22%) too high. In rev-vdW-DF2, 29 differences between them of over 0.2 eV (0.87 on average) were 58% off, and 86% had the right sign. So rev-vdW-DF2 missed our pass mark (0.2 eV and 25%, with differences under 50% off and 85% right in sign). RPBE met it. Trends between faces are barely tested. No measured case had a halogen, a precursor or a large ligand, or was on Mo or a silicide.", "No measured case had B, Si, P, a bare cluster or a C–C scission, and the error in an energy of formation grows with each atom.", "A random 162 steps were searched again on PET-MAD alone, about three times as hard and from another seed. In rev-vdW-DF2 its top was over 0.1 eV lower (about 14% of a typical barrier) in 24, and that much higher in 11. Only 10 of the lower ones were converged saddles that lead to the products, and those were at most 0.5 eV lower.", "As a test of the program alone, VASP made r²SCAN+rVV10 single points on the same structures for 1099 steps of smaller fragments without spin. Its barriers differed from our DFT code's by a mean 0.004 eV (0.6% of their mean size), and by at most 0.03."], "outcome": "The top is a saddle that was converged on DFT's forces, with a negative curvature along its mode. DFT relaxations from its two sides gave the structures before and after it. Those could stop at 0.05 eV/Å, so either may be a shelf and no true minimum.", "top_above_the_reactants_eV": {"rev-vdW-DF2": 1.61, "r²SCAN+rVV10": 1.91, "optB88-vdW": 1.68, "RPBE": 1.53, "range": "0.38 eV, 23% of their mean size (0.30 eV without RPBE)"}, "reaction_energy_eV": {"rev-vdW-DF2": 1.11, "r²SCAN+rVV10": 1.49, "optB88-vdW": 1.03, "RPBE": 0.99, "range": "0.50 eV, 43% of their mean size (0.46 eV without RPBE)", "signs": "agree"}, "rates": {"about": "By transition-state theory, at kT/h over the highest in free energy of the top and the two sides, with no tunnelling, diffusion or count of equivalent paths. Where two fragments meet, a constant is per site, and is to be multiplied by both coverages. The adsorbate's atoms vibrate harmonically on a rigid slab, with imaginary modes and those under 50 cm⁻¹ raised to that, which understates the entropy of what is loosely bound.", "°C": [200, 300, 400], "forward": {"rev-vdW-DF2_zero_point_change_to_the_top_eV": -0.05, "rev-vdW-DF2_prefactor_over_the_top_at_300_°C_per_s": "6.8e+12", "log10_rate_constant_per_s": {"rev-vdW-DF2": [-3.8, -0.9, 1.2], "r²SCAN+rVV10": [-7.0, -3.5, -1.0], "optB88-vdW": [-4.5, -1.4, 0.7], "RPBE": [-2.9, -0.1, 1.8], "range": [4.1, 3.4, 2.8], "range_without_RPBE": [3.2, 2.6, 2.2]}}, "backward": {"rev-vdW-DF2_zero_point_change_to_the_top_eV": -0.04, "rev-vdW-DF2_prefactor_over_the_top_at_300_°C_per_s": "1.1e+13", "log10_rate_constant_per_s": {"rev-vdW-DF2": [8.1, 9.0, 9.6], "r²SCAN+rVV10": [8.9, 9.6, 10.2], "optB88-vdW": [6.5, 7.7, 8.5], "RPBE": [7.6, 8.6, 9.3], "range": [2.4, 1.9, 1.7], "range_without_RPBE": [2.4, 1.9, 1.7]}}}, "in_rev-vdW-DF2": {"apart": {"B2*": "B to 1 Ni and 2 Si; B to 1 Ni and 1 Si", "B*": "B to 1 Ni and 3 Si"}, "along_the_path": {"before": {"eV_against_the_top_on_the_structures_mesh": -1.16, "parting_B1–B2_Å": 1.65, "bonded": "B to 2 Ni and 2 Si; B to 1 Ni and 3 Si"}, "top": {"eV_against_the_top_on_the_structures_mesh": 0.0, "parting_B1–B2_Å": 2.39, "bonded": "B to 2 Ni and 4 Si; B to 1 Ni and 3 Si"}, "after": {"eV_against_the_top_on_the_structures_mesh": -0.36, "parting_B1–B2_Å": 3.14, "bonded": "B to 2 Ni and 4 Si; B to 1 Ni and 3 Si"}}, "at_the_top": {"bonds_to_the_slab_Å": {"B1–Si(s)": [2.0, 2.1, 2.35, 2.38], "B1–Ni(s)": [2.16, 2.16], "B2–Si(s)": [1.99, 1.99, 2.5], "B2–Ni(s)": [2.08]}, "bader_charge_e": -1.82, "bader_charges_e": {"B1": -0.79, "B2": -1.03}, "work_function_eV": {"clean": 4.74, "with_it": 4.93}, "d_band_centre_of_the_bonded_atoms_when_clean_eV": -2.67, "largest_move_of_a_slab_atom_Å": 0.4, "wavenumbers_cm-1": "209i 330 408 463 472 625", "structure_Å": "B1 0.00 0.00 0.36; B2 -0.02 2.32 0.93; Si(s) -0.01 0.53 -1.67; Ni(s) -1.81 -0.61 -0.64; Ni(s) 1.81 -0.63 -0.65; Si(s) 1.72 1.61 0.27; Si(s) -0.01 -2.00 0.29; Si(s) -1.75 1.62 0.26; Ni(s) -0.01 2.71 -1.11; Si(s) -0.01 4.70 0.13"}}, "run_times": ["a search for a fragment's poses with the learned potential PET-MAD (110 atoms): 206 s on 16 vCPUs (AMD EPYC).", "a search for a step's saddles with the learned potential PET-MAD (110 atoms): 1,006 s on 16 vCPUs (Intel Xeon).", "rev-vdW-DF2 search for a saddle and its ends in our DFT code, with the learned potential PET-MAD choosing the steps (110 atoms): 1,030 s on 16 vCPUs (Intel Xeon).", "rev-vdW-DF2 relaxation of a slab in our DFT code (108 atoms): 33 s on 16 vCPUs (AMD EPYC).", "rev-vdW-DF2 single point on a slab in our DFT code, with a search for lower electronic states, 3 runs (108 to 110 atoms): 17 to 327 s each on 16 vCPUs (AMD EPYC).", "r²SCAN+rVV10 single point on a slab in our DFT code, with a search for lower electronic states, 2 runs (108 to 110 atoms): 141 to 403 s each on 16 vCPUs (AMD EPYC, Intel Xeon).", "optB88-vdW single point on a slab in our DFT code, with a search for lower electronic states, 2 runs (108 to 110 atoms): 29 to 52 s each on 16 vCPUs (AMD EPYC, Intel Xeon).", "RPBE single point on a slab in our DFT code, with a search for lower electronic states, 2 runs (108 to 110 atoms): 36 to 89 s each on 16 vCPUs (AMD EPYC, Intel Xeon).", "searches for saddles and their ends with a learned potential, and not DFT (110 atoms): 32 s on one shared H100.", "rev-vdW-DF2 force constants of an adsorbate by finite differences in our DFT code (110 atoms): 251 s on 16 vCPUs (Intel Xeon)."]}